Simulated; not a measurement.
{"formula": "Ti2Ir3Al2", "space_group": "R-3m", "property": "orbital make-up of the electronic states", "method": {"name": "r²SCAN, with Löwdin's projections of the states", "program": "our DFT code", "known_error": "In our tests on 61 crystals, our DFT code and VASP agreed within 0.05 eV on a centre and 1 point on a share nine times in ten, but another choice of orbitals often changes a share by 10 to 60% of itself, and typically moves a centre by 0.1 eV, or by 0.3 for an early metal's d and 0.7 for a metal's p."}, "notes": ["Our DFT code projects the states on free atoms' orbitals, made orthogonal by Löwdin's method, and our own script averages over energy, so counts and shares are approximate.", "A shell's centre is the mean energy of the middle 80% of its filled states, over all its element's atoms, and its marks are the means around their 10% and 90% points. Its count includes its share of the bonds, so a formally empty shell has one too.", "Energies are from the Fermi level, and states are counted down to −12 eV, or −17 for Ti 3d and Al 3p. A shell may have gaps between its marks, so its centre is a mean and needn't be a level. Weight in a distant band can pull a mark far out, and the centre too.", "Densities of states are of both spins, and are converged to about 5%, except beside narrow peaks and in dips. Those at the Fermi level are averaged over about 0.1 eV, so beside a steep edge they take in its tail.", "The rest of the states lies in shells that aren't named, such as most elements' outer s, or in no orbital, as between the atoms. Most metals' empty p shells aren't projected on, so their neighbours' counts and shares take in part of that weight.", "These states are calculated without spin–orbit coupling, which would split Ir 5d."], "structure": {"cell": {"a": 4.243, "c": 20.949}, "sites": [["Ti", "6c", 0, 0, 0.1268], ["Ir", "3a", 0, 0, 0], ["Ir", "6c", 0, 0, 0.2492], ["Al", "6c", 0, 0, 0.3794]], "relaxed_in": "r²SCAN", "starting_structure": "a calculated one from the Alexandria database"}, "values": {"filled_shells": {"Ti 3d": {"electrons_per_atom": 2.7, "centre_eV": -2.46, "lower_mark_eV": -4.8, "upper_mark_eV": -0.5}, "Ir 5d": {"electrons_per_atom": 8.1, "centre_eV": -3.45, "lower_mark_eV": -5.5, "upper_mark_eV": -1.7}, "Al 3p": {"electrons_per_atom": 2.3, "centre_eV": -4.09, "lower_mark_eV": -7.6, "upper_mark_eV": -0.7}}, "states_at_the_fermi_level_per_eV_per_atom": 0.4, "mean_states_per_eV_per_atom_in_ranges_from_the_fermi_level": {"−1.5 to 0 eV": 0.48, "−0.3 to 0 eV": 0.44, "0 to 0.3 eV": 0.32, "0 to 1.5 eV": 0.66}, "shares_at_the_fermi_level_percent": {"Ti 3d": 43, "Ir 5d": 20, "Al 3p": 20, "the rest": 16}, "states_at_the_fermi_level_per_eV_per_atom_of_its_element": {"Ti 3d": 0.6, "Ir 5d": 0.19, "Al 3p": 0.28}}, "ground_state": {"method": "r²SCAN", "program": "our DFT code", "energy_above_hull_meV_per_atom": 75, "magnetic_order": "none"}, "notes_on_the_results": {"notes": ["Within 1.5 eV of the Fermi level the density of states, per eV and atom and averaged over about 0.1 eV, is highest (1.94) at +1.35 eV. Within 1.5 eV of the Fermi level it is lowest (0.24) at +0.40 eV."]}, "run_times": {"this_property": ["Our DFT code, r²SCAN single point with density of states (7 atoms, 10×10×10 k-mesh, 18×18×18 k-mesh for the density of states): 20 s on 16 vCPUs (AMD EPYC)."]}}